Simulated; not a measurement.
{"material": "amorphous Fe₆₁B₂₉Cu₁₀", "nominal_atomic_percent": {"B": 29.0, "Cu": 10.0, "Fe": 61.0}, "how_its_cells_were_made": "The learned potential PET-OMat-S 1.0 cooled 4 melts of about 100 atoms (starting temperature 2400 to 2700 K) at 66 to 75 K/ps, with its pressure corrected to DFT's, to 45% of their starting temperature, and then to 300 K in a few ps. VASP, in r²SCAN at one k-point, with collinear spin from a ferromagnetic start, then relaxed each glass's atoms and volume at 0 K. So fast a quench leaves more disorder than a real glass has, and the composition may really crystallise or unmix.", "cell": "Number 3 of 4. One cell's values scatter about the glass's.", "atoms_in_the_cell": {"B": 28, "Cu": 10, "Fe": 60}, "structure": {"method": "A learned potential's quench, relaxed in r²SCAN by VASP.", "cubic_cell_side_angstrom": 9.914, "positions_angstrom": {"B": [[6.33, 9.14, 2.81], [3.14, 3.92, 0.21], [8.57, 9.24, 6.64], [2.76, 3.48, 7.12], [8.05, 7.96, 9.5], [3.69, 2.08, 0.49], [4.04, 4.88, 7.12], [8.99, 4.63, 0.99], [9.15, 2.12, 3.02], [9.62, 1.52, 9.46], [0.81, 3.1, 3.33], [7.11, 5.77, 8.06], [5.73, 5.64, 1.21], [4.11, 0.94, 5.54], [5.99, 3.14, 8.96], [5.16, 9.02, 0.18], [1.86, 7.6, 8.22], [7.73, 2.95, 3.56], [8.2, 6.03, 3.78], [4.93, 5.83, 2.86], [5.81, 1.08, 5.16], [0.06, 7.83, 8.71], [7.93, 1.01, 0.09], [2.67, 9.04, 7.56], [8.0, 4.41, 4.51], [4.82, 7.68, 5.36], [3.0, 9.58, 3.04], [1.98, 6.74, 2.17]], "Cu": [[9.84, 5.18, 5.12], [2.69, 1.28, 7.05], [6.35, 7.19, 3.86], [4.08, 4.09, 3.54], [1.31, 7.15, 4.87], [9.7, 0.01, 4.94], [0.16, 1.37, 7.3], [8.45, 4.37, 7.12], [9.55, 8.25, 0.86], [5.75, 2.36, 3.18]], "Fe": [[0.32, 2.64, 1.3], [9.31, 0.52, 1.65], [0.53, 6.19, 7.27], [2.27, 0.75, 1.31], [7.16, 4.57, 9.83], [3.56, 1.56, 3.69], [3.55, 5.76, 1.24], [5.56, 1.5, 7.29], [4.71, 0.41, 1.82], [7.71, 6.51, 1.57], [1.32, 9.66, 9.18], [7.2, 5.86, 5.74], [7.75, 2.28, 8.34], [8.83, 9.66, 8.69], [5.25, 7.67, 1.78], [7.12, 9.26, 0.93], [2.0, 2.8, 5.02], [2.46, 9.39, 5.14], [3.5, 7.16, 3.66], [5.5, 6.87, 7.21], [5.99, 4.25, 7.3], [8.86, 7.62, 5.18], [1.11, 8.63, 2.87], [4.86, 9.32, 4.12], [4.36, 3.06, 5.82], [9.89, 6.47, 2.59], [3.77, 0.34, 9.13], [4.83, 5.18, 9.15], [9.18, 4.27, 2.88], [6.75, 3.09, 5.43], [8.13, 7.46, 7.51], [7.5, 0.81, 3.74], [5.1, 3.55, 1.11], [1.79, 5.0, 3.38], [6.63, 4.73, 2.9], [9.01, 6.04, 9.36], [0.67, 8.71, 6.89], [3.1, 7.16, 6.55], [6.45, 9.32, 8.33], [1.82, 2.44, 9.2], [0.79, 3.7, 7.02], [2.42, 5.26, 8.5], [7.77, 1.08, 6.21], [3.11, 8.39, 1.26], [6.68, 8.82, 5.75], [1.13, 1.08, 3.32], [2.49, 5.03, 5.7], [4.5, 9.24, 6.75], [9.59, 3.66, 9.15], [4.86, 5.56, 5.22], [6.28, 7.07, 9.56], [8.33, 8.54, 3.03], [9.34, 2.69, 5.08], [1.22, 4.82, 0.92], [1.48, 6.99, 0.18], [2.59, 3.04, 2.04], [3.87, 7.72, 8.98], [7.72, 2.66, 1.34], [4.08, 2.94, 8.54], [5.83, 1.36, 9.91]]}}, "density": {"method": "The volume that VASP's r²SCAN gave after the learned potential's quench.", "known_error": "Against 31 measured amorphous metals it was 3% high on average, and its root-mean-square error in a change was 9%.", "g_per_cm3": 7.31}}